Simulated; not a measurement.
{"material": "TaNi₂ on Ge(111)", "family": "metallic compounds on silicon and germanium", "design": {"semiconductor": "Ge", "face": "(111)", "contact": "TaNi2"}, "name": "TaNi₂ on Ge(111)", "semiconductor": "Ge", "semiconductor_face": "(111)", "contact": "TaNi2", "contact_structure": "relaxed from COD 1522278", "contact_space_group": "I4/mmm", "spin": "none, so any magnetic order is left out", "terminating_element": null, "segregated_element": null, "method": "Periodic cells of alternating semiconductor and contact, each with two interfaces and its own orientation of the contact, which takes the strain. The learned potential PET-MAD chose each cell's endings and arrangement. Our DFT code then relaxed all but the semiconductor's middle in r²SCAN (PAW, 480 eV). A barrier joins r²SCAN's Fermi level to the bulk's HSE06 band edges through the electrostatic potential in that middle, with spin–orbit coupling in the valence edge. It and the interface energy are means of the cell's two interfaces. The interface energy is against the bulk semiconductor and the strained contact, whose strain energy is the learned potential's, at the chemical potentials given, which are in the middle of any range that is left free, and against the pure element for any added atoms. That with no reservoir has each cell at the potentials that favour it least, of those that the two crystals allow. A relaxation has settled once its forces are under 0.12 eV/Å and the next step promises under 0.03 eV, or once they are under 0.35 eV/Å and two steps have gained under 0.03 eV.", "check_against_measurements": {"summary": "This method failed its comparison with measurements on such contacts. Against published barriers of 12 compound contacts on Si and Ge, half of them sputtered nitrides and most with one reading, it was 0.30 eV off (root mean square). The difference between two contacts was 0.36 eV off, which is worse than the 0.26 eV of predicting none, and had the right sign in only 7 of 18 pairs that differ by 0.2 eV or more. Three of the nitrides, including the worst miss, had an amorphous layer at the interface, which the calculation lacks, but it fails without them too. SiGe and interface energies are unchecked. So these values are this method's, and aren't known to be a real contact's.", "properties": {}}, "known_limit": "In the comparison with measurements, six of the seven contacts on Ge whose electron barriers were calculated under 0.35 eV measure 0.49 to 0.60 eV. So a low calculated electron barrier on Ge, or a high one for holes, is probably not a real contact's.", "notes": ["with one cell, the barrier is that of the arrangement found, and another search could give a different one", "every interface is clean and at 0 K; the search lets the outer 3 to 4 Å of each crystal mix, which for a reactive metal can take up most or all of the contact, as that may be only 11 Å thick", "the search is short and can miss the lowest arrangement, and the barriers have no image lowering or band bending", "the k-mesh is shifted to leave out the zone's centre, so states at a band's very edge aren't sampled; a negative barrier means that the Fermi level lies in the band, and its size is rough", "VASP supplied the band edges' small steps from the k-mesh to the true extrema, and the spin–orbit shift"], "caution": "Some of these results are doubtful; see the notes after them.", "electron_barrier_eV": 0.56, "hole_barrier_eV": 0.09, "hse06_band_gap_eV": 0.65, "interface_energy_J_per_m2": 0.67, "interface_energy_with_no_reservoir_J_per_m2": 0.74, "values_are": "means over the cells", "cells_without_a_result": 0, "barrier_standard_error_eV": 0.16, "barrier_standard_error_is": "from the difference between a cell's two interfaces", "chemical_potentials_against_the_elements_eV": {"Ge": 0.0, "Ta": -0.48, "Ni": -0.24}, "cells": [{"contact_face": "(110)", "contact_strains_percent": [4.2, 2.5], "area_angstrom2": 55.8, "formula": "Ge61Ni44Ta21", "electron_barrier_eV": 0.56, "hole_barrier_eV": 0.09, "interface_energy_J_per_m2": 0.67, "rough_electron_barriers_at_the_semiconductors_upper_and_lower_faces_from_the_field_in_its_middle_eV": [0.73, 0.4], "k_mesh": [4, 4, 1], "largest_force_eV_per_angstrom": 0.052, "relaxation_settled": true, "thickest_mixed_layer_angstrom": 0.3, "contact_atoms": 65, "contact_atoms_over_3.6_angstrom_from_the_semiconductors": 45, "structure_from_the_learned_potential": {"lattice_angstrom": [[8.027, 0.0, 0.0], [-4.013, 6.951, 0.0], [-1.982, -2.801, 39.548]], "species": ["Ta", "Ta", "Ta", "Ni", "Ni", "Ni", "Ni", "Ni", "Ni", "Ni", "Ni", "Ni", "Ni", "Ni", "Ni", "Ta", "Ta", "Ta", "Ge", "Ge", "Ge", "Ge", "Ge", "Ge", "Ge", "Ge", "Ge", "Ge", "Ge", "Ge", "Ge", "Ge", "Ge", "Ge", "Ge", "Ge", "Ge", "Ge", "Ge", "Ge", "Ge", "Ge", "Ge", "Ge", "Ge", "Ge", "Ge", "Ge", "Ge", "Ge", "Ge", "Ge", "Ge", "Ge", "Ge", "Ge", "Ge", "Ge", "Ge", "Ge", "Ge", "Ge", "Ge", "Ge", "Ge", "Ge", "Ge", "Ge", "Ge", "Ge", "Ge", "Ge", "Ge", "Ge", "Ge", "Ni", "Ni", "Ge", "Ge", "Ge", "Ge", "Ta", "Ta", "Ta", "Ni", "Ni", "Ni", "Ni", "Ni", "Ni", "Ni", "Ni", "Ni", "Ni", "Ni", "Ni", "Ta", "Ta", "Ta", "Ta", "Ta", "Ta", "Ni", "Ni", "Ni", "Ni", "Ni", "Ni", "Ta", "Ta", "Ta", "Ni", "Ni", "Ni", "Ni", "Ni", "Ni", "Ta", "Ta", "Ta", "Ni", "Ni", "Ni", "Ni", "Ni", "Ni"], "cartesian_positions_angstrom": [[4.027, 0.425, -15.626], [4.028, 5.023, -15.62], [0.015, 2.721, -15.599], [6.712, 0.545, -15.579], [1.344, 0.544, -15.575], [1.325, 5.165, -15.541], [-1.297, 5.168, -15.544], [5.349, 2.849, -15.521], [2.708, 2.849, -15.522], [2.698, 4.617, -13.526], [5.359, 4.615, -13.525], [5.358, 0.081, -13.521], [2.696, 0.078, -13.52], [1.357, 2.361, -13.488], [-1.328, 2.362, -13.492], [0.011, 0.102, -13.396], [0.011, 4.777, -13.354], [4.025, 2.408, -13.23], [2.068, 5.83, -11.59], [-2.05, 5.831, -11.59], [0.01, 2.322, -11.538], [4.023, 0.4, -11.34], [5.715, 3.328, -11.263], [2.334, 3.327, -11.264], [0.008, 0.021, -10.658], [4.018, 0.024, -8.769], [5.999, 3.458, -8.721], [2.039, 3.459, -8.722], [-4.007, 6.959, -8.294], [0.005, 4.64, -7.889], [5.96, 1.18, -7.772], [2.075, 1.182, -7.771], [4.019, 4.579, -7.769], [2.007, 1.158, -5.325], [0.0, 4.634, -5.325], [6.02, 1.158, -5.325], [4.013, 4.634, -5.325], [4.013, 2.317, -4.506], [2.007, 5.793, -4.506], [0.0, 2.317, -4.506], [-2.007, 5.793, -4.506], [4.013, 2.317, -2.048], [2.007, 5.793, -2.048], [0.0, 2.317, -2.048], [-2.007, 5.793, -2.048], [-2.007, 3.476, -1.229], [-4.013, 6.951, -1.229], [2.007, 3.476, -1.229], [0.0, 6.951, -1.229], [6.02, 3.476, 1.229], [4.013, 6.951, 1.229], [2.007, 3.476, 1.229], [0.0, 6.951, 1.229], [0.0, 4.634, 2.048], [2.007, 1.158, 2.048], [4.013, 4.634, 2.048], [6.02, 1.158, 2.048], [0.0, 4.634, 4.506], [2.007, 1.158, 4.506], [4.013, 4.634, 4.506], [6.02, 1.158, 4.506], [2.007, 5.793, 5.325], [4.013, 2.317, 5.325], [-2.007, 5.793, 5.325], [0.0, 2.317, 5.325], [2.009, 5.851, 7.746], [-2.002, 5.8, 7.746], [-0.027, 2.287, 7.826], [4.031, 2.302, 7.843], [1.985, 3.554, 8.581], [-2.0, 3.541, 8.73], [4.034, 6.887, 8.721], [-0.013, 6.893, 8.722], [0.751, 4.093, 10.936], [3.429, 4.082, 10.994], [4.078, 6.335, 11.02], [0.025, 6.325, 11.02], [-1.956, 4.993, 11.086], [3.51, 1.608, 11.282], [0.559, 1.621, 11.288], [6.059, 0.564, 11.302], [2.042, 5.145, 13.06], [2.042, 0.272, 13.101], [6.053, 2.7, 13.095], [4.716, 5.042, 13.16], [-0.631, 5.039, 13.166], [0.722, 2.877, 13.267], [3.377, 2.865, 13.279], [7.444, 0.487, 13.3], [4.671, 0.484, 13.298], [-0.651, 2.305, 15.27], [4.746, 2.301, 15.278], [0.716, 4.617, 15.272], [3.377, 4.617, 15.273], [-3.295, 6.911, 15.346], [-0.638, 6.912, 15.348], [2.043, 2.41, 15.332], [-1.968, 4.739, 15.315], [2.046, 7.072, 15.392], [6.06, 2.559, 17.466], [2.046, 4.855, 17.455], [-1.967, 7.18, 17.494], [0.696, 2.692, 17.471], [4.712, 5.017, 17.455], [0.699, 7.341, 17.515], [3.396, 2.692, 17.471], [-0.618, 5.015, 17.455], [3.394, 7.337, 17.515], [-1.968, 4.662, 19.632], [2.046, 6.966, 19.659], [2.046, 2.342, 19.639], [0.708, 4.662, 19.625], [-3.304, 6.983, 19.669], [4.726, 2.346, 19.638], [3.385, 4.662, 19.626], [-0.63, 6.98, 19.67], [-0.633, 2.344, 19.639], [-1.967, 6.759, 21.826], [6.059, 2.121, 21.815], [2.046, 4.438, 21.802], [0.695, 6.604, 21.828], [0.694, 1.972, 21.798], [4.712, 4.284, 21.785], [3.4, 6.603, 21.828], [3.401, 1.972, 21.799], [-0.618, 4.284, 21.786]]}, "structure_relaxed_in_r2scan": {"lattice_angstrom": [[8.027, 0.0, 0.0], [-4.013, 6.951, 0.0], [-1.99, -2.626, 39.508]], "species": ["Ta", "Ta", "Ta", "Ni", "Ni", "Ni", "Ni", "Ni", "Ni", "Ni", "Ni", "Ni", "Ni", "Ni", "Ni", "Ta", "Ta", "Ta", "Ge", "Ge", "Ge", "Ge", "Ge", "Ge", "Ge", "Ge", "Ge", "Ge", "Ge", "Ge", "Ge", "Ge", "Ge", "Ge", "Ge", "Ge", "Ge", "Ge", "Ge", "Ge", "Ge", "Ge", "Ge", "Ge", "Ge", "Ge", "Ge", "Ge", "Ge", "Ge", "Ge", "Ge", "Ge", "Ge", "Ge", "Ge", "Ge", "Ge", "Ge", "Ge", "Ge", "Ge", "Ge", "Ge", "Ge", "Ge", "Ge", "Ge", "Ge", "Ge", "Ge", "Ge", "Ge", "Ge", "Ge", "Ni", "Ni", "Ge", "Ge", "Ge", "Ge", "Ta", "Ta", "Ta", "Ni", "Ni", "Ni", "Ni", "Ni", "Ni", "Ni", "Ni", "Ni", "Ni", "Ni", "Ni", "Ta", "Ta", "Ta", "Ta", "Ta", "Ta", "Ni", "Ni", "Ni", "Ni", "Ni", "Ni", "Ta", "Ta", "Ta", "Ni", "Ni", "Ni", "Ni", "Ni", "Ni", "Ta", "Ta", "Ta", "Ni", "Ni", "Ni", "Ni", "Ni", "Ni"], "cartesian_positions_angstrom": [[4.03, 0.366, -15.584], [4.024, 4.965, -15.571], [0.01, 2.678, -15.541], [6.725, 0.454, -15.536], [1.327, 0.466, -15.543], [1.299, 5.064, -15.475], [-1.28, 5.083, -15.478], [5.331, 2.778, -15.471], [2.726, 2.789, -15.458], [2.693, 4.65, -13.492], [5.354, 4.668, -13.488], [5.368, 0.094, -13.495], [2.677, 0.106, -13.508], [1.35, 2.409, -13.458], [-1.332, 2.404, -13.456], [0.011, 0.107, -13.392], [-0.004, 4.816, -13.268], [4.03, 2.416, -13.187], [2.08, 5.845, -11.528], [-2.048, 5.873, -11.517], [0.02, 2.363, -11.501], [4.026, 0.387, -11.348], [5.721, 3.375, -11.269], [2.353, 3.342, -11.247], [0.006, 0.063, -10.628], [4.024, 0.009, -8.764], [6.012, 3.479, -8.719], [2.042, 3.468, -8.704], [-4.017, 6.981, -8.26], [0.009, 4.638, -7.894], [5.944, 1.205, -7.77], [2.079, 1.186, -7.773], [4.023, 4.594, -7.773], [2.007, 1.158, -5.325], [0.0, 4.634, -5.325], [6.02, 1.158, -5.325], [4.013, 4.634, -5.325], [4.013, 2.317, -4.506], [2.007, 5.793, -4.506], [0.0, 2.317, -4.506], [-2.007, 5.793, -4.506], [4.013, 2.317, -2.048], [2.007, 5.793, -2.048], [0.0, 2.317, -2.048], [-2.007, 5.793, -2.048], [-2.007, 3.476, -1.229], [-4.013, 6.951, -1.229], [2.007, 3.476, -1.229], [0.0, 6.951, -1.229], [6.02, 3.476, 1.229], [4.013, 6.951, 1.229], [2.007, 3.476, 1.229], [0.0, 6.951, 1.229], [0.0, 4.634, 2.048], [2.007, 1.158, 2.048], [4.013, 4.634, 2.048], [6.02, 1.158, 2.048], [0.0, 4.634, 4.506], [2.007, 1.158, 4.506], [4.013, 4.634, 4.506], [6.02, 1.158, 4.506], [2.007, 5.793, 5.325], [4.013, 2.317, 5.325], [-2.007, 5.793, 5.325], [0.0, 2.317, 5.325], [2.01, 5.89, 7.759], [-1.995, 5.867, 7.747], [-0.049, 2.316, 7.828], [4.018, 2.34, 7.857], [1.954, 3.57, 8.54], [-2.018, 3.607, 8.712], [4.033, 6.932, 8.724], [-0.004, 6.938, 8.728], [0.803, 4.053, 10.899], [3.463, 4.019, 10.992], [4.063, 6.284, 11.024], [0.055, 6.28, 11.032], [-1.94, 5.004, 11.043], [3.529, 1.556, 11.309], [0.539, 1.57, 11.292], [6.069, 0.529, 11.336], [2.064, 5.114, 13.039], [2.046, 0.227, 13.071], [6.073, 2.643, 13.033], [4.743, 4.95, 13.127], [-0.619, 4.944, 13.134], [0.724, 2.823, 13.264], [3.421, 2.822, 13.29], [7.475, 0.416, 13.316], [4.66, 0.417, 13.32], [-0.642, 2.249, 15.243], [4.773, 2.264, 15.251], [0.752, 4.6, 15.224], [3.379, 4.581, 15.227], [-3.263, 6.86, 15.33], [-0.65, 6.868, 15.328], [2.057, 2.342, 15.306], [-1.944, 4.674, 15.279], [2.055, 7.01, 15.375], [6.071, 2.449, 17.458], [2.058, 4.748, 17.439], [-1.961, 7.071, 17.487], [0.712, 2.53, 17.45], [4.736, 4.849, 17.428], [0.71, 7.175, 17.498], [3.397, 2.546, 17.456], [-0.615, 4.864, 17.426], [3.394, 7.168, 17.498], [-1.965, 4.648, 19.622], [2.052, 6.96, 19.656], [2.051, 2.326, 19.632], [0.721, 4.613, 19.604], [-3.296, 6.968, 19.668], [4.735, 2.308, 19.63], [3.382, 4.621, 19.606], [-0.634, 6.948, 19.665], [-0.64, 2.321, 19.63], [-1.972, 6.885, 21.826], [6.057, 2.256, 21.813], [2.042, 4.564, 21.786], [0.703, 6.781, 21.836], [0.696, 2.155, 21.801], [4.718, 4.461, 21.78], [3.39, 6.774, 21.845], [3.39, 2.163, 21.804], [-0.629, 4.473, 21.782]]}}], "notes_on_the_results": {"notes": ["at hole barriers under 0.02 eV the Fermi level is inside r²SCAN's own valence band, whose holes may hold the barrier up", "the search could add or remove atoms at the chemical potentials given, as if from a reservoir, and the interface energy includes what that gained; had the two crystals been their only source, with pure elements left over, the same cells would give 0.74 J/m², or less if those elements reacted in turn"]}, "run_times": ["structure search with the learned potential PET-MAD (126 atoms): 586 s on 16 vCPUs (AMD EPYC).", "r²SCAN relaxation in our DFT code (126 atoms): 209 s on 16 vCPUs (AMD EPYC).", "r²SCAN single point in our DFT code (126 atoms): 1,259 s on 16 vCPUs (Intel Xeon)."]}